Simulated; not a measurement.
{"formula": "C22H16Cl2N6O4", "space_group": "P-1", "property": "spin–orbit splittings at the band edges", "method": {"name": "r²SCAN with spin–orbit coupling", "program": "dft", "known_error": "In our tests on 11 semiconductors with no atom heavier than tellurium, r²SCAN's split-off energies were typically 5% under the measured ones (in Carrier and Wei, arXiv:cond-mat/0403409), while its gaps are usually too narrow, and its spin splittings have had only one test against measurement (Sakano et al., arXiv:1205.3005)."}, "notes": ["The bands, and so the gap, were made self-consistent with spin–orbit coupling, with no atom moved.", "The crystal has an inversion, which with time reversal keeps every level twofold, so no band's spins are split.", "Coordinates of k are in the reciprocal axes of the conventional cell."], "caution": "The crystal's structure or ground state is in some doubt; see the notes after the results.", "values": {"r²SCAN_gap_without_the_coupling_eV": 1.54, "r²SCAN_gap_with_the_coupling_eV": 1.55, "valence_top_at": "near k = (0.39, 0.08, −0.42)", "conduction_bottom_at": "near k = (−0.02, 0.18, 0.14)", "valence_spin_splitting_meV": 0, "valence_spin_splitting_coefficient_α_eV_Å": 0, "conduction_spin_splitting_meV": 0, "conduction_spin_splitting_coefficient_α_eV_Å": 0}, "structure": {"cell": {"a": 3.742, "b": 10.765, "c": 13.521, "alpha": 105.92, "beta": 90.2, "gamma": 92.1}, "sites": [["C", "2i", 0.0693, 0.369, 0.4989], ["C", "2i", 0.1226, 0.5504, 0.417], ["C", "2i", 0.1924, 0.4252, 0.4132], ["C", "2i", 0.1945, 0.1304, 0.7625], ["C", "2i", 0.2252, 0.1043, 0.9371], ["C", "2i", 0.2436, 0.0771, 0.6581], ["C", "2i", 0.2933, 0.6005, 0.8877], ["C", "2i", 0.2698, 0.0557, 0.8292], ["C", "2i", 0.2889, 0.6246, 0.998], ["C", "2i", 0.3697, 0.9531, 0.6244], ["C", "2i", 0.3923, 0.931, 0.7888], ["H", "2i", 0.1491, 0.6756, 0.8661], ["H", "2i", 0.0988, 0.227, 0.7929], ["H", "2i", 0.1667, 0.5059, 0.8519], ["H", "2i", 0.1866, 0.1323, 0.6042], ["H", "2i", 0.4142, 0.9069, 0.5438], ["H", "2i", 0.415, 0.2564, 0.3429], ["H", "2i", 0.4557, 0.8714, 0.8389], ["H", "2i", 0.5669, 0.6014, 0.861], ["O", "2i", 0.1389, 0.2565, 0.4921], ["O", "2i", 0.3638, 0.3508, 0.3379], ["N", "2i", 0.1883, 0.1425, 0.0249], ["N", "2i", 0.2839, 0.6437, 0.0863], ["N", "2i", 0.4428, 0.8819, 0.6885], ["Cl", "2i", 0.2551, 0.6156, 0.32]], "relaxed_in": "r²SCAN+rVV10", "starting_structure": "a measured one from the Crystallography Open Database"}, "ground_state": {"method": "r²SCAN+rVV10", "program": "dft", "energy_above_hull_meV_per_atom": 348, "magnetic_order": "none"}, "notes_on_the_results": {"notes": ["Without the coupling, neither edge is a threefold level that lies clear of the other bands, so no split-off energy is given.", "The remaining notes are on the crystal's structure and ground state.", "Its volume ends 6% smaller than in the measured structure from which it began. The calculation leaves out thermal and zero-point expansion.", "In our tests on crystals of molecules, so narrow a gap in r²SCAN+rVV10 was typically 25 to 40% narrower than HSE06's, which may itself be too narrow."]}, "run_times": {"this_property": ["r²SCAN single point, 2 runs (50 atoms): 5 s (20 k-points) and 14 s (84 k-points) on 16 vCPUs (AMD EPYC).", "r²SCAN single point with band energies, 2 runs (50 atoms, 20 k-points): 13 s (bands at 91 k-points) and 25 s (bands at 61 k-points) on 16 vCPUs.", "r²SCAN+SOC single point with band energies (50 atoms, 20 k-points, with a search for the band edges over many further k-points): 37 s on 16 vCPUs (AMD EPYC).", "Together these used 25 vCPU-minutes."]}}